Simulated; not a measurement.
{"formula": "MnGeOS", "space_group": "P4/nmm", "property": "plasma frequency and Fermi velocity", "method": {"name": "r²SCAN", "program": "The DFT code and BoltzTraP2 26.3.1", "known_error": "In our tests on 28 metals, its plasma frequencies missed the measured ones by 13% in the median and were mostly too high, most of all in the magnets Fe and FeSn, at 1.7 and 2.6 times the measured."}, "notes": ["BoltzTraP2 interpolated the bands from 546 irreducible k-points. The sums over the Fermi surface are at 300 K, without spin–orbit coupling. The plasma frequency is Drude's, unscreened. All electrons are taken to have one mean free path λ, which isn't calculated. Correlations that make electrons heavier are left out.", "These are the figures of the magnetic order that is given, and can change much with that order.", "The remaining notes are on the crystal's structure and ground state.", "Without a U, r²SCAN can turn an insulating sulfide or selenide with moments into a metal, as r²SCAN did GaV₄S₈ in our tests, though most such metals had no gap in HSE06 either.", "r²SCAN can give a metal moments that are too large, or that the real one lacks, and can choose the wrong order."], "structure": {"origin_choice": 2, "cell": {"a": 3.991, "c": 8.235}, "sites": [["Mn", "2c", 0.25, 0.25, 0.0426], ["Ge", "2c", 0.25, 0.25, 0.6485], ["O", "2a", 0.75, 0.25, 0], ["S", "2c", 0.25, 0.25, 0.3604]], "relaxed_in": "r²SCAN", "starting_structure": "a calculated one from the Open Quantum Materials Database"}, "values": {"plasma_frequency_eV": 3.56, "rms_fermi_velocity_1e5_m_per_s": 4.49, "resistivity_times_mean_free_path_1e-16_ohm_m2": 18.8, "lowest_plasma_frequency_eV": 1.28, "highest_plasma_frequency_eV": 4.27, "resistivity_times_mean_free_path_along_best_axis_1e-16_ohm_m2": 13.4, "resistivity_times_mean_free_path_along_worst_axis_1e-16_ohm_m2": 101}, "ground_state": {"method": "r²SCAN", "program": "dft", "energy_above_hull_meV_per_atom": 304, "magnetic_order": "antiferromagnetic"}, "notes_on_the_results": {"notes": ["The plasma frequency is 4.27 eV in the ab plane and 1.28 along c, with a root mean square of 3.56. On their own k-mesh, these sums have 0.40 states per eV and atom at the Fermi level.", "The resistivity times λ is 13.4 × 10⁻¹⁶ Ω m² in the ab plane and 101 along c, with a harmonic mean of 18.8.", "The remaining notes are on the crystal's structure and ground state.", "Another structure of this formula, one from OQMD in space group Pca2_1, lies 146 meV per atom below the crystal."]}, "run_times": {"this_property": ["r²SCAN single point with band energies, 7 runs (16 atoms, 324 k-points, spin-polarised): from 17 s (bands at 40 k-points) to 53 s (bands at 546 k-points) on 16 vCPUs (AMD EPYC), summing to 4.0 min.", "BoltzTraP2, band interpolation and Boltzmann transport, 4 runs (16 atoms, 20 bands): from 5 s (40 irreducible k-points) to 9 s (546 irreducible k-points) on 4 vCPUs (AMD EPYC), summing to 26 s.", "Together these used 66 vCPU-minutes."]}}